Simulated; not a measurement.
{"formula": "Sr2BiAs2", "space_group": "P4/mbm", "property": "plasma frequency and Fermi velocity", "method": {"name": "r²SCAN+rVV10", "program": "The DFT code and BoltzTraP2 26.3.1", "known_error": "In our tests on 28 metals, its plasma frequencies missed the measured ones by 13% in the median and were mostly too high, most of all in the magnets Fe and FeSn, at 1.7 and 2.6 times the measured."}, "notes": ["BoltzTraP2 interpolated the bands from 1248 irreducible k-points. The sums over the Fermi surface are at 300 K, without spin–orbit coupling. The plasma frequency is Drude's, unscreened. All electrons are taken to have one mean free path λ, which isn't calculated. Correlations that make electrons heavier are left out."], "values": {"plasma_frequency_eV": 2.9, "rms_fermi_velocity_1e5_m_per_s": 3.94, "resistivity_times_mean_free_path_1e-16_ohm_m2": 30.1, "lowest_plasma_frequency_eV": 2.23, "highest_plasma_frequency_eV": 3.9, "resistivity_times_mean_free_path_along_best_axis_1e-16_ohm_m2": 22.8, "resistivity_times_mean_free_path_along_worst_axis_1e-16_ohm_m2": 35.8}, "structure": {"cell": {"a": 8.188, "c": 4.235}, "sites": [["Sr", "4g", 0.1475, 0.6475, 0], ["Bi", "2b", 0, 0, 0.5], ["As", "4h", 0.34, 0.84, 0.5]], "relaxed_in": "r²SCAN+rVV10", "starting_structure": "a calculated one from the Alexandria database"}, "ground_state": {"method": "r²SCAN+rVV10", "program": "dft", "energy_above_hull_meV_per_atom": 61, "magnetic_order": "none"}, "notes_on_the_results": {"notes": ["The plasma frequency is 2.23 eV in the ab plane and 3.90 along c, with a root mean square of 2.90. On their own k-mesh, these sums have 0.59 states per eV and atom at the Fermi level.", "The resistivity times λ is 35.8 × 10⁻¹⁶ Ω m² in the ab plane and 22.8 along c, with a harmonic mean of 30.1."]}, "run_times": {"this_property": ["r²SCAN+rVV10 single point with band energies, 9 runs (10 atoms, 160 k-points): from 10 s (bands at 40 k-points) to 63 s (bands at 1,248 k-points) on 16 vCPUs (AMD EPYC), summing to 3.4 min.", "BoltzTraP2, band interpolation and Boltzmann transport, 5 runs (10 atoms, 6 bands): from 3 s (40 irreducible k-points) to 13 s (1,248 irreducible k-points) on 4 vCPUs (AMD EPYC), summing to 32 s.", "Together these used 57 vCPU-minutes."]}}